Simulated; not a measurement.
{"formula": "NbAu", "space_group": "P4/mmm", "property": "optical response and colour of a metal", "method": {"name": "r²SCAN", "program": "dft", "known_error": "In our tests on 21 metals, its reflectance near 633 nm missed the measured one by 4 percentage points in the median, but by 19 to 28 in copper, TiN and AuAl₂, and in an earlier test by 38 in VN."}, "notes": ["The spectrum is that of independent particles, without local fields or spin–orbit coupling. The free electrons' damping isn't calculated, but taken as 0.1 eV. The transitions between bands are smeared by 0.1 eV, and their lifetimes, which would smooth peaks and dips, are left out.", "A reflectance is a flat surface's at normal incidence, and the colour is that of its mirror reflection in daylight. They and ε are means over polarisations. The film is free-standing and has that mean ε, and the sunlight is AM1.5G. The sphere is far smaller than the wavelength, and a value for a range is a mean over photon energy.", "r²SCAN puts the filled d bands of Au too high, so any transitions from them begin too low, in a true metal by some tenths of an eV.", "The lowest plasmon is taken as the first energy at which ε₁ rises through zero with an ε₂ under 2, or under 5 if that zero is sharp. The strongest peak of energy loss can lie far higher. Over 8 eV ε₁ often grazes zero, so the plasmon can be many eV wide, and another zero could have counted. Its energy hasn't been tested against measurement."], "structure": {"cell": {"a": 2.882, "c": 4.187}, "sites": [["Nb", "1a", 0, 0, 0], ["Au", "1d", 0.5, 0.5, 0.5]], "relaxed_in": "r²SCAN", "starting_structure": "a calculated one from the Alexandria database"}, "values": {"unscreened_plasma_energy_of_free_electrons_eV": 6.9, "least_unscreened_plasma_energy_over_polarisations_eV": 5.52, "polarisation_of_plasmon_and_onset": "across c", "lowest_plasmon_eV": 13.29, "interband_onset_eV": null, "reflectance_percent": {"450 nm": 51, "550 nm": 57, "633 nm": 59, "650 nm": 59}, "permittivity_at_633_nm": {"ε1": -6.5, "ε2": 18}, "interband_ε2": {"0.5 eV": 58, "0.75 eV": 39, "1 eV": 31, "1.25 eV": 25, "1.5 eV": 22, "2 eV": 17, "3 eV": 14, "5 eV": 7.6}, "plasmonic_quality_−ε1/ε2_at_633_nm": 0.37, "colour_CIELAB": {"L*": 80, "a*": 1, "b*": 5, "C*": 5}, "sunlight_absorbed_by_an_opaque_piece_percent": 34, "daylight_through_a_10_nm_film_percent": 27, "width_of_hyperbolic_range_eV": 0.0, "absorption_of_a_small_sphere_in_water_um2_per_um3": {"400 to 700 nm": 16, "700 to 1350 nm": 5.0}, "mean_interband_ε2_from_800_to_2500_nm": 34}, "ground_state": {"method": "r²SCAN", "program": "dft", "energy_above_hull_meV_per_atom": 50, "magnetic_order": "none"}, "notes_on_the_results": {"notes": ["The free electrons' plasma energy is 6.90 eV (7.5 across c and 5.5 along c). The plasmon is given for light polarised across c, where the crystal conducts best. That polarisation's ε₁ first rises through zero at 5.26 eV, but with an ε₂ of 8.0 that is too damped to count as a plasmon. The lowest zero that is sharp, or has little loss, is the plasmon at 13.29 eV.", "Up to 8 eV, the mean ε₂ of the transitions between bands has a local peak of 12 at 6.5 eV. For light polarised across c, the ε₂ of the transitions between bands is already over 1 at 0.3 eV, the lowest energy that is looked at, so no onset is given. A clear window, in which it stays under 1 just above the plasmon, is looked for only where the plasmon lies under 5 eV.", "At 633 nm, by axis, ε is −11 + 20i across c and 2.5 + 14i along c. Depending on the polarisation, it reflects 66% across c and 44% along c, a contrast of 22 points.", "The absorption of a small sphere of it in water has no strong, clear peak between 0.5 and 5 eV, but rises to 48 μm² per μm³ by 5 eV. The sphere's plasmon needs ε₁ near −3.5 and a small ε₂.", "From 1.78 eV to 3.04 eV, ε₁ is negative for one polarisation and positive for another, and that is the widest of several such stretches. But to count as hyperbolic it has to be larger in size than ε₂ in both, and no such range is 0.05 eV wide. Within that stretch it comes nearest at 1.96 eV, where ε is −11 + 20i across c and 2.5 + 14i along c.", "The remaining notes are on the crystal's structure and ground state.", "Another structure of this formula, one from Alexandria in space group Cmme, lies 8 meV per atom below the crystal."]}, "run_times": {"this_property": ["r²SCAN single point with independent-particle optics (2 atoms, 1,694 k-points, 847-point k-mesh for the optics, 34 bands, k·p interpolation between the k-points): 20 s on 4 vCPUs (Intel Xeon)."]}}